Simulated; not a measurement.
{"formula": "MnP4O11", "space_group": "P-1", "property": "electric field gradients and quadrupole couplings", "method": {"name": "r²SCAN+U (U = 1.7 eV on Mn)", "program": "dft", "known_error": "In our tests on 74 crystals, none a known magnet or with a U, 83 quadrupole couplings lay typically 10% from the measured ones, but small ones can be far off, and in four salts with nearly degenerate d orbitals Fe's Mössbauer splittings were mostly 1.6 to 3 times too large."}, "notes": ["The gradients are for atoms at rest. Vzz is the tensor's principal value of largest size. A coupling is the size of eQVzz/h, for the isotope's tabulated quadrupole moment Q (Stone, IAEA, INDC(NDS)-0833, 2021). A site's number counts its element's sites in the structure's order.", "The gradients are those of the magnetic state, whose order, uneven filling of the orbitals or slight distortion can give a site a gradient or an asymmetry that the structure's symmetry forbids. Where it makes a site's atoms differ, the largest is given. An NQR line leaves out the hyperfine field of that order, which would split it.", "The remaining notes are on the crystal's structure and ground state.", "In our tests on oxides of divalent Mn or Ni, the gap in r²SCAN with a U was mostly too narrow, by up to 1.8 eV.", "r²SCAN+U can choose the wrong magnetic order, or give one to a crystal that really has none."], "caution": "The crystal's structure or ground state is in some doubt; see the notes after the results.", "structure": {"cell": {"a": 9.302, "b": 9.344, "c": 10.799, "alpha": 108.8, "beta": 108.62, "gamma": 90.41}, "sites": [["Mn", "2i", 0.2245, 0.2664, 0.4933], ["Mn", "2i", 0.2556, 0.7671, 0.0214], ["P", "2i", 0.0868, 0.4454, 0.7501], ["P", "2i", 0.1022, 0.2339, 0.9119], ["P", "2i", 0.1055, 0.9114, 0.768], ["P", "2i", 0.2344, 0.5807, 0.3919], ["P", "2i", 0.261, 0.9161, 0.5608], ["P", "2i", 0.4139, 0.0955, 0.2802], ["P", "2i", 0.4327, 0.245, 0.0777], ["P", "2i", 0.4447, 0.5764, 0.2355], ["O", "2i", 0.0277, 0.7542, 0.0394], ["O", "2i", 0.0469, 0.1776, 0.2969], ["O", "2i", 0.0785, 0.335, 0.6138], ["O", "2i", 0.0899, 0.5365, 0.2559], ["O", "2i", 0.0929, 0.0905, 0.7833], ["O", "2i", 0.1422, 0.3677, 0.8688], ["O", "2i", 0.1773, 0.5967, 0.8141], ["O", "2i", 0.1909, 0.8642, 0.654], ["O", "2i", 0.1893, 0.03, 0.5037], ["O", "2i", 0.2134, 0.9143, 0.9032], ["O", "2i", 0.2297, 0.5131, 0.4954], ["O", "2i", 0.2525, 0.2397, 0.0367], ["O", "2i", 0.2584, 0.7614, 0.4427], ["O", "2i", 0.2967, 0.9625, 0.2013], ["O", "2i", 0.3225, 0.6074, 0.124], ["O", "2i", 0.3688, 0.5345, 0.3375], ["O", "2i", 0.388, 0.2316, 0.384], ["O", "2i", 0.4147, 0.3171, 0.6804], ["O", "2i", 0.4336, 0.9698, 0.6467], ["O", "2i", 0.4756, 0.1483, 0.1745], ["O", "2i", 0.4915, 0.1966, 0.9621], ["O", "2i", 0.4975, 0.4121, 0.1751]], "relaxed_in": "r²SCAN+U (U = 1.7 eV on Mn)", "starting_structure": "a measured one from the Crystallography Open Database"}, "values": {"sites": {"Mn1": {"Vzz_1e21_V_per_m2": 4.42, "asymmetry": 0.28, "Vzz_axis": "along b (towards a neighbouring O)", "isotope": "55Mn", "quadrupole_coupling_size_MHz": 35.3, "highest_NQR_line_MHz": 10.4}, "Mn2": {"Vzz_1e21_V_per_m2": 4.1, "asymmetry": 0.26, "Vzz_axis": "towards a neighbouring O", "isotope": "55Mn", "quadrupole_coupling_size_MHz": 32.8, "highest_NQR_line_MHz": 9.7}, "P1": {"Vzz_1e21_V_per_m2": -10.0, "asymmetry": 0.4}, "P2": {"Vzz_1e21_V_per_m2": -6.47, "asymmetry": 0.38}, "P3": {"Vzz_1e21_V_per_m2": -10.1, "asymmetry": 0.43}, "P4": {"Vzz_1e21_V_per_m2": -6.43, "asymmetry": 0.44}, "P5": {"Vzz_1e21_V_per_m2": -6.78, "asymmetry": 0.26}, "P6": {"Vzz_1e21_V_per_m2": -9.72, "asymmetry": 0.42}, "P7": {"Vzz_1e21_V_per_m2": -6.75, "asymmetry": 0.4}, "P8": {"Vzz_1e21_V_per_m2": -9.36, "asymmetry": 0.44}, "O1": {"Vzz_1e21_V_per_m2": 8.88, "asymmetry": 0.1, "isotope": "17O", "quadrupole_coupling_size_MHz": 5.5, "highest_NQR_line_MHz": 1.65}, "O2": {"Vzz_1e21_V_per_m2": 8.99, "asymmetry": 0.04, "isotope": "17O", "quadrupole_coupling_size_MHz": 5.57, "highest_NQR_line_MHz": 1.67}, "O3": {"Vzz_1e21_V_per_m2": 8.7, "asymmetry": 0.11, "isotope": "17O", "quadrupole_coupling_size_MHz": 5.39, "highest_NQR_line_MHz": 1.61}, "O4": {"Vzz_1e21_V_per_m2": 13.3, "asymmetry": 0.46, "isotope": "17O", "quadrupole_coupling_size_MHz": 8.21, "highest_NQR_line_MHz": 2.37}, "O5": {"Vzz_1e21_V_per_m2": 13.6, "asymmetry": 0.42, "isotope": "17O", "quadrupole_coupling_size_MHz": 8.44, "highest_NQR_line_MHz": 2.45}, "O6": {"Vzz_1e21_V_per_m2": 14.5, "asymmetry": 0.28, "isotope": "17O", "quadrupole_coupling_size_MHz": 8.95, "highest_NQR_line_MHz": 2.65}, "O7": {"Vzz_1e21_V_per_m2": 8.6, "asymmetry": 0.08, "isotope": "17O", "quadrupole_coupling_size_MHz": 5.32, "highest_NQR_line_MHz": 1.59}, "O8": {"Vzz_1e21_V_per_m2": 14.9, "asymmetry": 0.26, "isotope": "17O", "quadrupole_coupling_size_MHz": 9.25, "highest_NQR_line_MHz": 2.74}, "O9": {"Vzz_1e21_V_per_m2": 8.64, "asymmetry": 0.03, "isotope": "17O", "quadrupole_coupling_size_MHz": 5.35, "highest_NQR_line_MHz": 1.6}, "O10": {"Vzz_1e21_V_per_m2": 8.73, "asymmetry": 0.05, "isotope": "17O", "quadrupole_coupling_size_MHz": 5.41, "highest_NQR_line_MHz": 1.62}, "O11": {"Vzz_1e21_V_per_m2": 8.26, "asymmetry": 0.21, "isotope": "17O", "quadrupole_coupling_size_MHz": 5.11, "highest_NQR_line_MHz": 1.52}, "O12": {"Vzz_1e21_V_per_m2": 14.8, "asymmetry": 0.25, "isotope": "17O", "quadrupole_coupling_size_MHz": 9.16, "highest_NQR_line_MHz": 2.71}, "O13": {"Vzz_1e21_V_per_m2": 15.1, "asymmetry": 0.22, "isotope": "17O", "quadrupole_coupling_size_MHz": 9.36, "highest_NQR_line_MHz": 2.78}, "O14": {"Vzz_1e21_V_per_m2": 8.45, "asymmetry": 0.11, "isotope": "17O", "quadrupole_coupling_size_MHz": 5.23, "highest_NQR_line_MHz": 1.57}, "O15": {"Vzz_1e21_V_per_m2": 8.79, "asymmetry": 0.07, "isotope": "17O", "quadrupole_coupling_size_MHz": 5.44, "highest_NQR_line_MHz": 1.63}, "O16": {"Vzz_1e21_V_per_m2": 14.0, "asymmetry": 0.3, "isotope": "17O", "quadrupole_coupling_size_MHz": 8.69, "highest_NQR_line_MHz": 2.56}, "O17": {"Vzz_1e21_V_per_m2": 8.34, "asymmetry": 0.11, "isotope": "17O", "quadrupole_coupling_size_MHz": 5.17, "highest_NQR_line_MHz": 1.55}, "O18": {"Vzz_1e21_V_per_m2": 8.76, "asymmetry": 0.07, "isotope": "17O", "quadrupole_coupling_size_MHz": 5.42, "highest_NQR_line_MHz": 1.63}, "O19": {"Vzz_1e21_V_per_m2": 14.2, "asymmetry": 0.25, "isotope": "17O", "quadrupole_coupling_size_MHz": 8.77, "highest_NQR_line_MHz": 2.6}, "O20": {"Vzz_1e21_V_per_m2": 14.6, "asymmetry": 0.33, "isotope": "17O", "quadrupole_coupling_size_MHz": 9.01, "highest_NQR_line_MHz": 2.65}, "O21": {"Vzz_1e21_V_per_m2": 8.05, "asymmetry": 0.35, "isotope": "17O", "quadrupole_coupling_size_MHz": 4.98, "highest_NQR_line_MHz": 1.46}, "O22": {"Vzz_1e21_V_per_m2": 14.6, "asymmetry": 0.25, "isotope": "17O", "quadrupole_coupling_size_MHz": 9.01, "highest_NQR_line_MHz": 2.67}}}, "ground_state": {"method": "r²SCAN+U", "program": "dft", "energy_above_hull_meV_per_atom": 5, "magnetic_order": "ferrimagnetic", "kind_of_order_is_decided_in_this_method": false}, "notes_on_the_results": {"notes": ["By Löwdin's projections, Mn1's d orbitals hold 5.17 electrons, and dxy + dx²−y² − (dxz + dyz)/2 − dz² is +0.02, with z along the axis of Vzz; Mn2's d orbitals hold 5.17 electrons, and dxy + dx²−y² − (dxz + dyz)/2 − dz² is +0.02, with z along the axis of Vzz. These counts move charge from anions to cations, so they compare only between sites with like neighbours, and to about 0.03 electron. A positive imbalance makes Vzz more positive, but uneven p orbitals, which aren't counted, often outweigh it.", "The remaining notes are on the crystal's structure and ground state.", "The crystal lies 5 meV per atom above another structure of this formula, a measured one (COD 8104075) in space group P2_1/c.", "The magnetic order is undecided, since the lowest states are too close to rank with confidence. Its opposed Mn moments are equal, as in an antiferromagnet, and it counts as ferrimagnetic only because no symmetry relates their sites."]}, "run_times": {"this_property": ["r²SCAN+U single point with electric field gradients (64 atoms, 48 k-points, spin-polarised): 1.9 min on 16 vCPUs (AMD EPYC).", "r²SCAN+U single point (64 atoms, 48 k-points, spin-polarised): 3.0 min on 16 vCPUs (AMD EPYC).", "Together these used 79 vCPU-minutes."]}}